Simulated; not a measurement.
{"material": "amorphous SiO₂/largely crystalline HfO₂ with an oxide layer of 75% Sr and 25% Li", "family": "dipole layers between amorphous silica and largely crystalline hafnia", "design": {"dopant": "Sr", "codopant": "Li", "share": 25}, "added_cations_1e14_per_cm2": {"Li": 1.81, "Sr": 5.44}, "method": "Learned potentials made this structure. NEP89 quenched the two films, and PET-MAD relaxed them, and then, with every mass set to 25 u, melted the middle of the stack at 5000 K, held it at 3200 K for 4.5 ps, cooled it to 1400 K in 9 ps and then to 100 K, and relaxed it. r²SCAN at 500 eV (PAW, Γ point, dipole correction) then relaxed it for up to 12 steps, towards 0.12 eV/Å. Atoms tagged 0 stayed where the potentials put them, and those tagged 2 moved as one body. The undoped stacks' and crystalline oxides' values were calculated beforehand in the DFT code, with the same PAW files. A threshold shift is the vacuum step of a blank, which is the same stack with a layer of HfO₂, less this stack's.", "check_against_measurements": "This method missed its check: for six elements, differences between mean shifts were 0.32 V off, where 0.25 was allowed and predicting no change gives 0.44. That supports a large change's direction, and not its size. The other quantities are unchecked. No measured shift was compared for Li. Measured with Sr alone, in other stacks: the most negative of five caps of unknown dose (Kirsch et al., Applied Physics Letters, 2008), whose shifts were 0.25 to 0.6 V in size (Sivasubramani et al., VLSI Symposium 2007).", "limits": "There is no silicon channel, gate metal or fixed charge, and the layer was put at the interface by hand. The potentials have no explicit long-range electrostatics. PET-MAD's energies favour large dipoles more than r²SCAN's do, so it probably exaggerates differences between layers. The slab's free faces can set its gap. The melt's height is fixed by an assumed volume for each oxide, which the added thickness mostly repeats.", "note": "This is one small glass. Its step scatters from glass to glass by 0.6 to 1.2 V, depending on the layer, so only the mean of many is a prediction. A state's shares are as the DFT code divides it among the atoms, and another division would give other shares.", "zero_of_the_shifts": "The blank only adds HfO₂ to HfO₂, which should shift nothing, yet its vacuum step lies 0.26 ± 0.05 V from that of the stack with no layer, for an unknown cause. So the zero of these shifts is unsure by about that much, and those from the blank were mostly more negative than the measured ones.", "threshold_shift_of_all_cells_V": {"mean": -1.219, "standard_error": 0.075, "cells": 128, "mean_from_the_stack_with_no_layer": -0.954}, "r2SCAN": {"vacuum_step_hafnia_less_silica_eV": -0.718, "slab_gap_eV": 4.083, "highest_filled_state_shares": {"O": 0.92, "Si": 0.0, "Hf": 0.03, "Sr": 0.05, "Li": 0.0}, "lowest_empty_state_shares": {"O": 0.4, "Si": 0.0, "Hf": 0.59, "Sr": 0.01, "Li": 0.0}, "threshold_shift_V": -0.704, "largest_force_left_eV_per_angstrom": 1.167, "dopants": {"Li": {"effective_coordination_number": 3.29, "oxygen_bond_angstrom": 1.98, "share_of_its_oxygens_on_Si": 0.62, "share_of_its_oxygens_on_Hf": 0.38}, "Sr": {"effective_coordination_number": 5.23, "oxygen_bond_angstrom": 2.51, "share_of_its_oxygens_on_Si": 0.5, "share_of_its_oxygens_on_Hf": 0.5}}, "Si_O_Si_bridges": 44, "oxygens_on_one_Si": 8, "O_O_bonds": 0}, "structure_from_the_learned_potentials": {"cell_angstrom": [10.5, 10.5, 29.0], "elements": "O O Si O O O O O O Si Si O Si Si Si O O O Si O O O Si O O O Si Si O O Si O O O Si O Si O O Si O O O O O Si O Si O Si Si O O Si Si Si O O O O O Si O O O O Si Si O O O O Hf Hf O Hf O O Hf O Hf O O Hf Hf O Hf O Hf O O O O O O Hf O O O O O Hf O Hf O O Hf Hf O O Hf O O O O O O O O O Hf O O O O Hf O O Hf Hf Hf O O Hf O Hf Hf O O O O O Hf O Sr Sr O Sr O Li O Sr Li O O Sr Sr O O", "tags": "100001000111110101000100000111101001000111011101100111001001000100101010111212121111222121222211111122111121212122212122121122121111222222221122111111111111111", "positions_angstrom": [[7.621, 2.69, 13.658], [2.27, 1.735, 8.637], [4.449, 5.534, 6.439], [8.019, 7.15, 5.447], [8.524, 3.012, 6.671], [10.173, 5.407, 10.636], [5.318, 6.712, 5.698], [0.569, 9.319, 8.887], [6.514, 10.289, 7.937], [2.705, 0.662, 9.856], [1.902, 8.876, 11.538], [5.76, 9.079, 9.948], [0.677, 3.272, 13.325], [2.877, 1.344, 14.571], [6.81, 8.898, 8.754], [10.139, 3.388, 14.506], [5.598, 1.404, 6.074], [8.327, 9.045, 9.407], [6.651, 0.181, 6.339], [6.735, 7.722, 7.644], [9.37, 0.597, 8.09], [4.145, 1.589, 13.486], [8.494, 4.187, 7.784], [1.124, 5.967, 8.562], [9.398, 8.479, 7.138], [2.342, 7.92, 7.416], [1.857, 1.486, 7.049], [9.667, 3.853, 10.52], [3.99, 1.042, 10.732], [6.594, 5.358, 13.034], [7.542, 2.452, 12.094], [7.057, 4.287, 8.484], [3.293, 3.223, 11.678], [2.818, 5.676, 6.345], [5.484, 4.293, 8.829], [1.676, 4.558, 13.22], [4.62, 2.615, 6.572], [8.17, 0.663, 5.902], [8.886, 5.684, 7.368], [5.12, 8.517, 11.36], [1.154, 8.91, 12.927], [5.392, 4.58, 10.443], [1.88, 10.378, 6.817], [3.504, 8.582, 11.522], [0.095, 3.037, 11.707], [1.047, 6.155, 10.159], [4.791, 5.529, 8.034], [2.829, 4.699, 12.099], [5.848, 9.343, 12.504], [1.972, 9.331, 8.05], [1.638, 6.504, 7.096], [8.109, 0.96, 11.792], [1.536, 1.848, 13.659], [5.576, 5.502, 11.831], [9.27, 1.555, 6.767], [6.573, 7.714, 6.025], [1.195, 7.68, 10.654], [0.367, 1.914, 6.49], [4.869, 4.063, 5.839], [8.174, 3.571, 11.071], [4.868, 2.918, 8.173], [9.285, 6.987, 6.485], [3.149, 9.836, 9.042], [5.922, 2.288, 11.746], [9.59, 3.572, 8.812], [6.321, 9.27, 5.552], [4.353, 2.062, 11.931], [9.541, 9.507, 8.394], [1.649, 10.472, 10.952], [3.066, 2.214, 6.252], [2.307, 5.356, 10.742], [0.346, 6.641, 6.094], [4.895, 4.28, 19.366], [8.522, 4.257, 19.425], [10.086, 0.023, 19.858], [3.148, 0.671, 22.016], [7.782, 2.668, 16.83], [8.398, 9.763, 21.537], [4.881, 9.526, 19.401], [6.646, 7.358, 23.551], [8.191, 8.855, 16.181], [8.433, 5.447, 17.866], [10.224, 3.276, 18.967], [6.621, 1.717, 18.051], [10.147, 5.918, 22.027], [3.144, 4.544, 23.501], [8.401, 3.254, 23.124], [5.034, 8.17, 17.858], [4.899, 8.506, 23.122], [6.607, 8.394, 19.732], [1.399, 7.035, 21.735], [4.896, 1.789, 21.731], [4.898, 7.037, 21.733], [3.145, 9.795, 23.484], [4.886, 0.351, 17.763], [8.231, 9.656, 19.449], [9.761, 7.319, 15.976], [8.011, 0.023, 17.619], [0.855, 8.314, 18.151], [10.14, 5.755, 19.902], [10.146, 7.357, 23.55], [3.148, 5.918, 22.028], [3.223, 0.485, 19.841], [1.348, 4.434, 19.433], [6.642, 0.46, 19.851], [3.181, 5.619, 19.889], [6.647, 5.921, 22.024], [3.276, 1.669, 17.837], [10.151, 2.104, 23.544], [4.988, 2.898, 17.846], [8.398, 8.508, 23.122], [2.887, 3.174, 19.135], [8.403, 4.513, 21.545], [1.402, 1.788, 21.725], [1.393, 9.76, 21.537], [6.848, 3.108, 19.512], [6.65, 9.8, 23.494], [3.103, 8.472, 19.404], [4.903, 9.761, 21.538], [10.152, 4.547, 23.502], [1.463, 9.832, 19.319], [3.148, 2.101, 23.551], [6.623, 5.602, 19.876], [1.439, 5.662, 17.831], [4.893, 4.511, 21.545], [4.897, 3.254, 23.126], [8.548, 8.066, 18.21], [6.648, 4.547, 23.496], [3.245, 6.96, 17.991], [6.634, 6.882, 18.206], [10.139, 6.741, 17.806], [9.36, 10.072, 15.094], [8.396, 7.037, 21.733], [10.15, 0.669, 22.018], [6.648, 2.107, 23.547], [1.398, 8.504, 23.122], [6.648, 0.672, 22.019], [3.15, 7.355, 23.553], [10.147, 9.798, 23.492], [8.399, 1.788, 21.731], [1.53, 0.611, 17.779], [4.894, 5.654, 17.919], [1.4, 3.253, 23.123], [1.398, 4.509, 21.542], [6.436, 0.603, 14.066], [8.0, 4.581, 15.079], [7.031, 6.948, 16.22], [5.276, 7.272, 14.601], [5.612, 6.999, 11.234], [4.646, 9.477, 16.404], [3.203, 7.428, 16.114], [9.946, 1.659, 16.588], [6.913, 10.318, 11.09], [2.969, 2.256, 15.908], [4.103, 5.499, 12.657], [10.164, 0.311, 12.815], [1.278, 8.62, 15.308], [2.984, 10.322, 15.008], [6.405, 9.335, 15.5]]}, "structure_after_r2SCAN": {"cell_angstrom": [10.5, 10.5, 29.0], "elements": "O O Si O O O O O O Si Si O Si Si Si O O O Si O O O Si O O O Si Si O O Si O O O Si O Si O O Si O O O O O Si O Si O Si Si O O Si Si Si O O O O O Si O O O O Si Si O O O O Hf Hf O Hf O O Hf O Hf O O Hf Hf O Hf O Hf O O O O O O Hf O O O O O Hf O Hf O O Hf Hf O O Hf O O O O O O O O O Hf O O O O Hf O O Hf Hf Hf O O Hf O Hf Hf O O O O O Hf O Sr Sr O Sr O Li O Sr Li O O Sr Sr O O", "tags": "100001000111110101000100000111101001000111011101100111001001000100101010111212121111222121222211111122111121212122212122121122121111222222221122111111111111111", "positions_angstrom": [[7.589, 2.387, 13.556], [2.27, 1.735, 8.637], [4.449, 5.534, 6.439], [8.019, 7.15, 5.447], [8.524, 3.012, 6.671], [10.223, 5.375, 10.648], [5.318, 6.712, 5.698], [0.569, 9.319, 8.887], [6.514, 10.289, 7.937], [2.701, 0.662, 9.838], [1.883, 8.882, 11.493], [5.672, 8.832, 9.851], [0.732, 3.087, 13.112], [2.905, 1.353, 14.317], [6.81, 8.898, 8.754], [10.175, 3.16, 14.276], [5.598, 1.404, 6.074], [8.326, 9.036, 9.39], [6.651, 0.181, 6.339], [6.735, 7.722, 7.644], [9.37, 0.597, 8.09], [4.11, 1.86, 13.296], [8.494, 4.187, 7.784], [1.124, 5.967, 8.562], [9.398, 8.479, 7.138], [2.342, 7.92, 7.416], [1.857, 1.486, 7.049], [9.694, 3.834, 10.487], [4.039, 1.006, 10.655], [6.695, 5.141, 12.978], [7.549, 2.39, 11.961], [7.057, 4.287, 8.484], [3.294, 3.258, 11.262], [2.818, 5.676, 6.345], [5.484, 4.293, 8.829], [1.759, 4.349, 13.092], [4.62, 2.615, 6.572], [8.17, 0.663, 5.902], [8.886, 5.684, 7.368], [5.083, 8.576, 11.355], [1.166, 8.955, 12.885], [5.442, 4.761, 10.393], [1.88, 10.378, 6.817], [3.458, 8.479, 11.422], [0.167, 2.928, 11.518], [1.039, 6.198, 10.159], [4.791, 5.529, 8.034], [2.878, 4.644, 11.98], [5.665, 9.774, 12.215], [1.972, 9.331, 8.05], [1.638, 6.504, 7.096], [8.075, 0.995, 11.393], [1.552, 1.644, 13.383], [5.652, 5.491, 11.856], [9.27, 1.555, 6.767], [6.573, 7.714, 6.025], [1.062, 7.731, 10.636], [0.367, 1.914, 6.49], [4.869, 4.063, 5.839], [8.238, 3.632, 11.138], [4.868, 2.918, 8.173], [9.285, 6.987, 6.485], [3.149, 9.836, 9.042], [5.934, 2.386, 11.516], [9.59, 3.572, 8.812], [6.321, 9.27, 5.552], [4.368, 2.165, 11.727], [9.541, 9.507, 8.394], [1.655, 10.482, 10.918], [3.066, 2.214, 6.252], [2.375, 5.565, 10.783], [0.346, 6.641, 6.094], [4.97, 3.94, 18.865], [8.582, 3.793, 18.826], [10.205, -0.331, 19.329], [3.247, 0.274, 21.512], [8.109, 2.535, 17.004], [8.497, 9.366, 21.033], [5.001, 9.149, 18.909], [6.746, 6.961, 23.046], [8.295, 8.584, 15.734], [8.554, 5.144, 17.379], [10.398, 2.859, 18.532], [6.703, 1.39, 17.769], [10.247, 5.522, 21.523], [3.243, 4.147, 22.996], [8.5, 2.857, 22.619], [5.135, 7.823, 17.362], [4.998, 8.108, 22.617], [6.733, 8.036, 19.24], [1.498, 6.638, 21.23], [4.996, 1.392, 21.226], [4.997, 6.64, 21.228], [3.245, 9.398, 22.98], [5.013, 0.017, 17.303], [8.358, 9.308, 18.962], [9.893, 7.051, 15.51], [8.02, -0.273, 17.172], [1.05, 7.869, 17.75], [10.247, 5.346, 19.378], [10.245, 6.96, 23.046], [3.247, 5.521, 21.523], [3.318, 0.125, 19.331], [1.439, 4.076, 18.944], [6.731, 0.08, 19.397], [3.275, 5.264, 19.389], [6.746, 5.524, 21.52], [3.378, 1.309, 17.413], [10.251, 1.707, 23.039], [5.126, 2.539, 17.307], [8.497, 8.111, 22.618], [3.031, 2.809, 18.68], [8.502, 4.116, 21.04], [1.501, 1.391, 21.221], [1.492, 9.363, 21.032], [6.795, 2.736, 19.234], [6.749, 9.403, 22.989], [3.245, 8.104, 18.992], [5.002, 9.364, 21.034], [10.252, 4.15, 22.997], [1.59, 9.432, 18.864], [3.247, 1.704, 23.046], [6.731, 5.218, 19.35], [1.542, 5.268, 17.316], [4.992, 4.114, 21.04], [4.996, 2.857, 22.621], [8.728, 7.762, 17.746], [6.747, 4.15, 22.991], [3.275, 6.625, 17.556], [6.743, 6.543, 17.764], [10.258, 6.368, 17.3], [9.514, 9.874, 14.854], [8.496, 6.64, 21.229], [10.249, 0.272, 21.513], [6.747, 1.71, 23.042], [1.497, 8.107, 22.617], [6.747, 0.275, 21.514], [3.249, 6.958, 23.049], [10.246, 9.401, 22.988], [8.498, 1.391, 21.226], [1.697, 0.112, 17.236], [4.981, 5.325, 17.4], [1.5, 2.856, 22.619], [1.497, 4.112, 21.038], [6.113, 0.548, 14.102], [8.167, 4.477, 14.804], [7.194, 6.647, 15.809], [5.265, 6.886, 14.499], [5.704, 7.118, 11.739], [4.701, 9.184, 15.97], [3.193, 7.249, 15.727], [10.154, 1.446, 16.334], [6.468, 10.789, 10.801], [2.769, 2.209, 15.666], [4.188, 5.286, 12.647], [9.968, 0.178, 12.598], [1.363, 8.663, 15.19], [3.299, 10.396, 14.763], [6.519, 9.011, 15.013]]}, "run_times": ["melt and quench of 2 cells with the learned potential PET-MAD, 64 runs (159 atoms): 2,457 to 6,247 s each on 4 vCPUs (AMD EPYC, Intel Xeon).", "r²SCAN relaxation, 128 runs (159 atoms): 148 to 805 s each on 16 vCPUs (AMD EPYC, Intel Xeon).", "HSE06 single point, 4 runs (159 atoms): 485 to 818 s each on 16 vCPUs (AMD EPYC, Intel Xeon)."]}